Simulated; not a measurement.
{"formula": "Pd2HfSb", "space_group": "P6_3/mmc", "property": "Mössbauer parameters", "of": {"nucleus": "121Sb"}, "method": {"name": "r²SCAN", "program": "dft", "known_error": "In our tests its isomer shifts missed 16 measured ones by 0.5 mm/s on average, and its quadrupole couplings missed 83 measured ones of various elements, three of them Sb's, by 10% in the median."}, "notes": ["The parameters are for atoms at rest. Velocities are for the γ ray of 37.13 keV. The coupling is eQVzz, for the ground level's tabulated quadrupole moment Q of −543 mb (Stone, IAEA, INDC(NDS)-0833, 2021).", "The isomer shift is against InSb, from the density at the nucleus by a straight line that is fitted to the measured shifts of 16 sites. In our tests that line put InSb itself at +0.47 mm/s, and not at zero. How well it ranks similar crystals hasn't been tested.", "Spin–orbit coupling is left out, which can move the gradients at and beside Hf and Sb. In our tests it moved some heavy elements' by next to nothing, and Bi's in Bi₂Se₃ by over half."], "caution": "Some of these results are doubtful; see the notes after them.", "structure": {"cell": {"a": 4.431, "c": 8.695}, "sites": [["Pd", "4f", "1/3", "2/3", 0.5951], ["Hf", "2c", "1/3", "2/3", 0.25], ["Sb", "2a", 0, 0, 0]], "relaxed_in": "r²SCAN", "starting_structure": "a guess, made by putting other elements into another crystal's structure, and relaxing or resizing it with learned potentials"}, "values": {"sites": {"Sb": {"isomer_shift_mm_per_s": 2.41, "quadrupole_coupling_mm_per_s": 0.05}}}, "ground_state": {"method": "r²SCAN", "program": "dft", "energy_above_hull_meV_per_atom": 131, "magnetic_order": "none"}, "notes_on_the_results": {"notes": ["At Sb, a coarser mesh of k-points changes the quadrupole coupling by 0.04 mm/s.", "So its gradient, in 10²¹ V/m², isn't given as a value: Vzz = −0.117 along c and η = 0.", "By Löwdin's projections, Sb's valence shell holds 1.50 s and 3.66 p electrons, of which the p orbital along the axis of Vzz holds 1.24 electrons, and the two across it 1.21 each on average. These counts move charge from anions to cations, so they compare only between sites with like neighbours, and to about 0.03 electron. In our tests an imbalance of under 0.2 electron followed the gradient poorly. In a few test crystals an s electron was worth about −19 mm/s of shift, and a p electron +1."]}, "run_times": {"this_property": ["r²SCAN single point with electric field gradients (8 atoms, 3,610 k-points): 19 s on 16 vCPUs (Intel Xeon).", "r²SCAN single point with electric field gradients (8 atoms, 1,568 k-points): 52 s on 4 vCPUs (Intel Xeon).", "r²SCAN single point (8 atoms, 726 k-points): 40 s on 4 vCPUs (Intel Xeon).", "Together these used 11 vCPU-minutes."]}}